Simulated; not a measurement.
{"formula": "Pr3NbO7", "space_group": "Cmcm", "property": "relaxed structure and formation energy", "method": {"name": "r²SCAN", "program": "our DFT code", "known_error": "On compounds of trivalent lanthanides with 4f in the core in our tests, it missed measured volumes by 1.5% and five formation enthalpies by 0.1 eV per atom on average. Its competing phases and elements may have used any of our builds. Put on one zero, their energies agreed within 0.13 meV per atom in nine of ten, but about one magnetic run in fifty ended in another state."}, "notes": ["A learned potential took the relaxation's first steps, and DFT finished it. No distortion of lower symmetry was looked for, except any that an order of spins or orbitals brings, so the crystal may be unstable against one.", "The hull is built from a list of measured and predicted phases of these elements, in the same method. Most of those were relaxed by a learned potential and then loosely by DFT, which in a few left the potential's cell as it was.", "A label such as Pr1 counts that element's sites, in the structure's order.", "The formation energy is relative to double hcp Pr, bcc Nb and O₂ molecules.", "Pr is calculated as trivalent, with its 4f electrons held in the core, so their moment and levels are left out. Its PAW file is pslibrary's, regenerated with an added f projector that was set by agreement with VASP.", "Holding 4f in the core leaves false steps in formation energy from one lanthanide to the next. In our tests against measurement, and relative to La₂O₃, the sesquioxides in plain r²SCAN are bound too weakly by 0.4 eV for each Pr, 0.25 for Nd and 0.1 for Sm, and too strongly by up to 0.1 for Tb to Er and 0.2 for Tm. Gd's and Lu's, with 4f in the valence, are 0.15 and 0.2 too weak on that scale. The steps are smaller in alloys. The energy above the hull mostly cancels these steps. A frozen 4f shell overstates the lanthanides' contraction. In our r²SCAN tests against measured cells, insulators' volumes were typically 2% too large with Pr or Nd and 1 to 2% too small with Dy to Tm, against 0.5% too large with Y, La or Lu. Pr's filled 4f level can really lie above the anions' bands, and narrow the gap greatly. Pr₂O₃'s measured optical gap is 3.9 eV (quoted by Boust et al., arXiv:2110.00400), while in our test HSE06 gave 5.3 with Pr's 4f shell frozen.", "The gap in r²SCAN is usually too narrow, unless a real 4f level lies inside it."], "structure": {"cell": {"a": 11.085, "b": 7.532, "c": 7.723}, "sites": [["Pr", "4a", 0, 0, 0], ["Pr", "8g", 0.2245, 0.3009, 0.25], ["Nb", "4b", 0, 0.5, 0], ["O", "4c", 0, 0.4304, 0.25], ["O", "8g", 0.1307, 0.0248, 0.25], ["O", "16h", 0.1253, 0.3147, 0.536]], "relaxed_in": "r²SCAN", "before_relaxation": {"source": "a calculated one from the Materials Project", "space_group": "Cmcm", "cell": {"a": 11.078, "b": 7.543, "c": 7.749}, "sites": [["Pr", "4a", 0, 0, 0], ["Pr", "8g", 0.2252, 0.2986, 0.25], ["Nb", "4b", 0, 0.5, 0], ["O", "4c", 0, 0.4285, 0.25], ["O", "8g", 0.1308, 0.0238, 0.25], ["O", "16h", 0.1262, 0.3123, 0.5355]]}}, "values": {"formation_energy_eV_per_atom": -3.47, "energy_above_hull_meV_per_atom": 0, "band_gap_eV": 3.29, "gap_is_direct": false, "least_direct_gap_eV": 3.33, "density_g_per_cm3": 6.47, "volume_Å3_per_atom": 14.65, "magnetic_order_without_4f_moments": "none", "dimensions_of_bonding": 3, "is_polar": false, "nearest_neighbours_Å": {"Nb–O": 1.99, "Pr–O": 2.32}, "neighbours": {"Pr1": "8 O (4 at 2.42 and 4 at 2.76 Å) [PrO₈ cube]", "Pr2": "7 O at 2.32 to 2.67 Å [distorted PrO₇ pentagonal bipyramid; 2 more O at 3.51 Å]", "Nb": "6 O (4 at 1.99 and 2 at 2.00 Å) [NbO₆ octahedron]", "O1": "2 Nb at 2.00 Å (150° apart) and 2 Pr at 2.67 Å", "O2": "4 Pr (1 at 2.32, 1 at 2.33 and 2 at 2.42 Å)", "O3": "1 Nb at 1.99 Å and 3 Pr (1 at 2.47, 1 at 2.50 and 1 at 2.76 Å)"}, "shortest_distances_of_other_pairs_Å": {"Pr–Nb": 3.49, "Pr–Pr": 3.81, "Nb–Nb": 3.86}, "lowest_mixture_of_other_formulas": [{"formula": "PrNbO4", "space_group": "C2/c", "share_of_atoms": 0.545, "formation_energy_eV_per_atom": -3.379, "structure_is_from": "the Materials Project"}, {"formula": "Pr2O3", "space_group": "Ia-3", "share_of_atoms": 0.455, "formation_energy_eV_per_atom": -3.548, "structure_is_from": "the Materials Project"}], "energy_above_that_mixture_meV_per_atom": -14}, "notes_on_the_results": {"notes": ["Through its 8 O, Pr1 shares edges with 10 Pr and 2 Nb. Through its 7 O, Pr2 shares edges with 6 Pr and 2 Nb, and corners with 3 Pr and 2 Nb. Through its 6 O, Nb shares edges with 6 Pr, and corners with 4 Pr and 2 Nb (Nb–O–Nb 150°).", "Another structure of this formula, one built by analogy with a form of Sm₃NbO₇, in space group C222_1, lies 1 meV per atom below the crystal, which counts as a tie, and its volume is about 3% larger.", "The relaxed crystal is itself among the listed phases, one from the Materials Project, and the Materials Project or the COD lists a sample in its space group.", "No moments survive from a start with parallel spins.", "The band gap is indirect, from the zone-boundary point k = (1, 0, 0) to the zone-boundary point k = (0.5, 0.5, 0). The least direct gap lies at the zone-boundary point k = (1, 0, 0). Here k is in the reciprocal axes of the conventional cell."]}, "run_times": {"relaxation_and_ground_state": ["The learned potential PET-OMat, first guess at the structure, which DFT may not use (22 atoms): 10 s on 4 vCPUs (AMD EPYC).", "Our DFT code, r²SCAN single point, 2 runs (22 atoms): 21 s (128 k-points) and 26 s (36 k-points, spin-polarised) on 4 vCPUs (AMD EPYC).", "Our DFT code, r²SCAN relaxation (22 atoms, 36 k-points, 6 steps): 14 s on 16 vCPUs (AMD EPYC).", "Our DFT code, r²SCAN single point with band energies (22 atoms, 36 k-points, bands at 55 k-points): 13 s on 16 vCPUs (AMD EPYC).", "Our DFT code, r²SCAN single point with band energies, 2 runs (22 atoms, 36 k-points): 13 s (bands at 10 k-points) and 21 s (bands at 24 k-points) on 4 vCPUs (AMD EPYC).", "Together these used 13 vCPU-minutes."]}}